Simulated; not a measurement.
{"what": "One He atom of 8 eV hits bare W(100), along the normal, as an ion from a plasma would", "aimed_at": "point 18 of an evenly scattered sequence", "series": "Other records change one of the energy, the projectile, the angle, the aim and the surface.", "method": "Born–Oppenheimer dynamics on r²SCAN forces from plane-wave PAW DFT in VASP, at a cutoff of 400 eV, with the PAW files W_sv_GW and He_GW, one k-point off Γ, Gaussian smearing of 0.2 eV and no dipole correction. Our script moved the atoms by velocity Verlet, with a varying time step. The slab was relaxed in r²SCAN, to forces of 0.04 eV/Å, and starts at rest, with no thermal or zero-point motion. The He arrives as a neutral atom with 8 eV far from the surface, and stands for an ion that has been neutralised on its way in. The atoms at the slab's back are on weak springs, with friction and a mass of at least 16 daltons, so that they take up the shock as a deep solid would. Atoms over 3.6 Å to the side of the first contact have a weaker friction, which takes up what would have spread sideways, unless the projectile has touched them or they're off their sites. Spin-polarised states are tried as atoms come loose, but only for H and for those with two or more unpaired electrons when free, and not always for fast ones, which can be taken out from 1 Å beyond a bond's length. If a trial's state is lower, and the atom or group that gains the moment is loose, that gets the difference back as motion, having been pulled back by too high a state. Otherwise the difference is lost. Whatever comes clear of the slab is taken out of the cell, and its energy is corrected for the rest of its way by calculating it and the slab apart. The run ends 60 fs after the last atom had 1 eV or was on its way out, or at a limit of time or steps. It goes on for up to 510 fs after the hardest collision while a halogen, or a projectile heavier than He, is driven in and most of the energy is potential, since it may then rebound. If a bond has changed, an atom other than H is over 2 Å from its place, or the slab has gained or lost an atom, it's then relaxed with its back held, which is a sudden quench.", "surface": "The slab was cut from the bulk crystal, with 7 atomic layers. The lowest 2 are held at the bulk's places. The cell is narrower than the usual one, in which the electrons converged too slowly. That should matter little, since He of this energy hardly moves W. For this impact it was thickened by 1.6 Å of its crystal. The cell is W₆₄, over 80 Å², and 11.1 Å thick. Here only 8 atoms count as its back, and the rest are free. In r²SCAN its top layer relaxed into the c(2×2) zigzag, with its atoms 0.28 Å to either side of their ideal places.", "known_errors": "This is one trajectory, and no yield or mean. The first collision changes smoothly with the aim and the energy, but what leaves and what damage stays can change wholly with a shift of a few tenths of an Å, as a real surface's vibrations would bring. The surface is undamaged, where one under a plasma is soon disordered. The electrons stay in their ground state, so an ion's neutralisation energy and any heating of the electrons are left out. Along the part of its path that lies no more than 1 Å outside the slab, Lindhard and Scharff's formula puts the projectile's loss to them at 0.5 eV (6% of its energy), which is only a rough guide for so slow an atom. The usual cells' sizes and frictions were tested with the learned potential NEP89 and a ZBL repulsion, on 780 impacts of Ar at 25 to 75 eV on 13 surfaces, against cells of about 800 to 1,500 atoms, which for the amorphous ones were wider but no deeper. The projectile's fate was the same in 97%, and the energy that it kept differed by a mean 0.4% of the impact's. Where either cell lost an atom off its top, both lost as many in about 70%. The counts of broken bonds differed by 28% of their mean. In r²SCAN this method passed our check against measured scattering and trapping of noble gases on Pt and W, which doesn't test damage or sputtering. For Xe of 4 to 14 eV on Pt(111), the 89 of 96 trajectories that left at the measured angles lost a mean 47% of their energy, against 53% measured at 800 K (Rettner, Barker and Bethune, Phys. Rev. Lett. 67, 2183 (1991), read off a later replot). Their mean error was 11% of the loss, and 34% of its larger changes, of which 94% had the right sign. That met the mark that we had set beforehand. Of He atoms of 8, 15 and 25 eV on W(100), in a narrower cell of 64 atoms with the c(2×2) reconstruction, 0 of 32, 4 of 32, 9 of 32 weren't reflected, which a thin slab and a short run overstate, against 1%, 6%, 20% measured (van Gorkum and Kornelsen, Radiat. Eff. 52, 25 (1980)). That met the mark that we had set beforehand.", "depths": "Depths count down from the host's top, which is the highest atom of its own elements in the slab at rest, outside any loose molecule, and are negative above that. Bonds are judged by distance.", "first_atoms_near_the_line_of_flight_in_r²SCAN": [{"atom": "W", "depth_Å": 0.0, "off_the_line_by_Å": 1.36, "bonded_to": "9 W", "its_shortest_bond_Å": 2.49, "Bader_charge_e": -0.11}, {"atom": "W", "depth_Å": 1.5, "off_the_line_by_Å": 1.23, "bonded_to": "13 W", "its_shortest_bond_Å": 2.49, "Bader_charge_e": 0.07}, {"atom": "W", "depth_Å": 3.1, "off_the_line_by_Å": 1.11, "bonded_to": "14 W", "its_shortest_bond_Å": 2.72, "Bader_charge_e": 0.02}, {"atom": "W", "depth_Å": 4.66, "off_the_line_by_Å": 1.26, "bonded_to": "14 W", "its_shortest_bond_Å": 2.72, "Bader_charge_e": 0.03}], "outcome_in_r²SCAN": "The He is reflected, and keeps 6.85 eV (85.6% of its energy). Nothing else leaves within 125 fs. No bond is left broken or new.", "the_trajectory_in_r²SCAN": {"fs": 125, "steps": 89, "the_projectile's_greatest_depth_Å": 0.34, "its_closest_approaches_Å": {"W": 1.42}, "what_came_clear": [{"what": "He", "through": "the top", "clear_after_fs": 60, "kinetic_energy_far_away_eV": 6.85, "degrees_from_the_normal": 27, "turned_by_degrees": 153, "cost_of_the_rest_of_its_way_when_taken_out_eV": -0.01}], "greatest_kinetic_energy_of_one_of_the_slab's_atoms_eV": {"W": {"in_the_trajectory": 0.4, "from_a_head-on_collision_of_two_free_atoms": 0.67}}, "where_the_energy_is_at_the_end_eV": {"the_motion_of_all_that_left": 6.85, "the_motion_of_all_that_stayed": 0.44, "potential_energy": 0.59, "taken_up_by_friction": 0.06, "lost_by_the_total's_error": 0.05}, "some_steps": {"columns": ["fs", "the projectile's depth, Å", "its kinetic energy, eV", "its nearest atom, Å", "the slab's kinetic energy, eV", "the potential energy, eV"], "rows": [[0.7, -3.22, 7.97, "W 3.50", 0.0, 0.03], [4.0, -2.57, 7.88, "W 2.91", 0.0, 0.13], [7.3, -1.92, 7.63, "W 2.35", 0.0, 0.37], [10.8, -1.27, 6.91, "W 1.86", 0.0, 1.1], [14.6, -0.64, 4.73, "W 1.53", 0.01, 3.28], [19.1, -0.08, 3.99, "W 1.70", 0.07, 3.95], [25.4, 0.34, 1.04, "W 1.45", 0.23, 6.79], [31.0, 0.14, 1.07, "W 1.43", 0.59, 6.4], [38.9, -0.63, 5.13, "W 1.91", 0.9, 2.0], [46.7, -1.74, 6.51, "W 2.13", 0.85, 0.67], [50.3, -2.32, 6.74, "W 2.52", 0.77, 0.49], [57.5, -3.48, 6.85, "W 3.55", 0.61, 0.51], [100.5, null, null, null, 0.32, 0.75]]}}, "the_hardest_collision": {"about": "The step with the greatest force on the projectile, before anything had left. Its potential energy counts from the slab at rest and the projectile far away, and is a single point in each method on r²SCAN's structures. ", "fs": 31.0, "depth_Å": 0.14, "nearest_atom": "W", "distance_Å": 1.43, "r²SCAN_force_eV_per_Å": 11.9, "the_projectile's_kinetic_energy_eV": 1.07, "potential_energy_eV": {"r²SCAN": 6.41, "r²SCAN+rVV10": 6.34, "PBEsol": 6.0, "RPBE": 6.83}, "the_methods'_spread": "0.83 eV, which is 10% of the impact's energy"}, "starting_structure": {"about": "36 atoms at and beneath the first contact, relaxed in r²SCAN. All places are in Cartesian Å, with x and y from the aim, and z from the host's top. The line of flight crosses x = y = 0 at z = 2.00.", "cell": [[0.0, 8.942, 0.0], [-8.942, -4.471, 0.0], [0.0, 0.0, 25.1]], "atoms": ["W 0.37 1.30 0.00", "W -1.84 -1.49 0.00", "W 2.63 -1.49 0.00", "W 0.37 -3.17 0.00", "W -1.84 2.98 0.00", "W 2.63 2.98 0.00", "W -4.10 1.31 0.00", "W 4.84 1.31 0.00", "W 0.38 -1.17 -1.50", "W -1.85 0.99 -1.50", "W 2.62 0.99 -1.50", "W 0.38 3.30 -1.50", "W -1.85 -3.48 -1.50", "W -4.09 -1.17 -1.50", "W 2.62 -3.48 -1.50", "W 4.85 -1.17 -1.50", "W 0.38 1.04 -3.10", "W -1.85 -1.22 -3.10", "W 2.62 -1.22 -3.10", "W 0.38 -3.43 -3.10", "W -1.85 3.25 -3.10", "W 2.62 3.25 -3.10", "W -4.09 1.04 -3.10", "W 4.85 1.04 -3.10", "W 0.39 -1.20 -4.66", "W -1.85 1.03 -4.66", "W 2.63 1.03 -4.66", "W 0.39 3.27 -4.66", "W -1.85 -3.44 -4.66", "W -4.08 -1.20 -4.66", "W 2.63 -3.44 -4.66", "W 4.86 -1.20 -4.66", "W 0.39 1.03 -6.27", "W -1.84 -1.20 -6.27", "W 2.63 -1.20 -6.27", "W 0.39 -3.44 -6.27"]}, "run_times": ["r²SCAN relaxation in VASP, 3 runs (64 atoms): 2,251 to 3,655 s each on 32 vCPUs (AMD EPYC).", "single points of a free atom or molecule in VASP, in several spin states (r²SCAN) (1 atoms): 33 s on 16 vCPUs (AMD EPYC).", "a leg of a r²SCAN trajectory in VASP (65 atoms): 7,438 s on 32 vCPUs (AMD EPYC).", "single points in VASP (r²SCAN, r²SCAN+rVV10, PBEsol, RPBE), 2 runs (64 to 65 atoms): 420 to 1,292 s each on 32 vCPUs (AMD EPYC, Intel Xeon).", "single points of a free atom or molecule in VASP, in several spin states (r²SCAN, r²SCAN+rVV10, PBEsol, RPBE) (1 atoms): 79 s on 16 vCPUs (AMD EPYC).", "r²SCAN single point in VASP, with Bader's charges by critic2 (64 atoms): 726 s on 32 vCPUs (Intel Xeon)."]}